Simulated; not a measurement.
{"material": "Rh(111) on Al₂O₃(01−12) (corundum structure)", "family": "metal films on oxides and halides", "design": {"metal": "Rh(111)", "substrate": "Al2O3(01-12)"}, "interface": "Rh(111) on Al₂O₃(01−12) (corundum structure)", "metal_structure": "fcc", "model": "A clean film on a clean face, at 0 K. It is strained to a common cell with at least six of its atoms to a layer, and never to a smaller one or a multiple of that, even where the two lattices match, so it usually meets the face at many different sites. The work of adhesion is the work to part them, or twice the metal's surface energy if that is less. The contact angle follows from it by the Young–Dupré equation.", "method": "r²SCAN+rVV10 with PAW at 450 eV, in the DFT code. The learned potential PET-MAD searched for the face's reconstruction and the film's placing, and DFT relaxed the lowest that it found, with the ceramic's lower half held and the film's outer layers rigid. There is no dipole correction. Each material's crystal and surface energy, and an insulator's band edges, were calculated once beforehand, and aren't among this design's timed runs.", "check_against_measurements": {"summary": "The work of adhesion was compared with published wetting, mostly read at second hand (Harding 1970, Ogino 1973, Li 1992, Gladkikh 2015, and others). Nearly all is of liquid drops, whose works were divided by 0.78, the median ratio of the liquids' measured tensions to the calculated surface energies. On 46 pairs, changes were 0.73 J/m² off, against 0.84 for predicting none, but changes of substrate alone were no better than predicting none, and Fe, Co and Ni on silica came out about 1 J/m² too low. So the least change is supported only for a change of metal. A single contact angle, fitted to all pairs, does better, at 0.60. Pairs that reacted in the laboratory were left out, though some are allowed here, such as Ti on MgO. The angle was not scored, and the height and the barrier are unchecked. Three pairs that were found later, on Y₂O₃ and BaTiO₃, were missed by 0.4 to 0.6 J/m², and leave those figures nearly as they are. Only 16 of the listed crystals were compared, so the rest are unchecked, as are films of Sb, Bi and compounds.", "properties": {"work of adhesion": {"bar": "missed, with an error in a change of 0.73 J/m² where at most 0.45 was allowed, and 73% of signs right where 80% were needed", "least_change_taken_as_resolved": "0.8 J/m²"}}, "failed": {"a work of adhesion's change between two substrates": "an error in a change of 0.68 J/m², against a bar of 0.45 and 0.60 for predicting no change"}}, "work_of_adhesion_J_per_m2": 1.53, "work_to_part_J_per_m2": 1.53, "work_to_part_before_sides_relax_J_per_m2": 1.97, "work_to_part_by_PET_MAD_J_per_m2": 1.05, "given_back_as_sides_relax_J_per_m2": {"film": 0.09, "ceramic": 0.34}, "contact_angle_degrees": 115, "metal_surface_energy_J_per_m2": 2.67, "ceramic_surface_energy_mean_of_both_faces_J_per_m2": 2.17, "first_layer_above_highest_ceramic_atom_angstrom": 2.06, "first_layer_to_nearest_ceramic_atom": {"Rh–O": {"least_angstrom": 2.14, "mean_angstrom": 2.55, "film_atoms": 15, "film_atoms_near_the_least": 8, "near_means_within_angstrom": 0.35}, "Rh–Al": {"least_angstrom": 2.53, "mean_angstrom": 2.78, "film_atoms": 15, "film_atoms_near_the_least": 11, "near_means_within_angstrom": 0.35}}, "in_the_top_angstrom_of_a_cell_of_the_bare_face": "4 O and 2 Al", "area_angstrom2": 97.3, "film_principal_strains": [0.0657, -0.0202], "angle_as_laid_between_film_shortest_in_plane_bond_and_face_shortest_repeat_degrees": 15.1, "k_mesh": [3, 3, 1], "electron_barrier_with_HSE06_edges_eV": 4.36, "ceramic_HSE06_gap_on_its_mesh_eV": 8.16, "barrier_range_over_the_middle_atoms_eV": 0.18, "barrier_definition": "The bulk's HSE06 conduction edge, lined up on the electrostatic potential at the slab's middle atoms, less the slab's r²SCAN+rVV10 Fermi level. The range is the span of those atoms' line-ups. That span is between single sites of a thin, relaxed slab, and isn't the mean's error. In 173 test designs the innermost atoms alone moved the mean by at most about 0.25 eV.", "bulk_HSE06_and_r2SCAN_edges_seconds_on_16_CPUs": 27, "structure_relaxed_by_PET_MAD": {"cell_angstrom": [[9.504, 0.0, 0.0], [0.0, 10.241, 0.0], [0.0, 0.0, 28.602]], "elements": ["O", "O", "O", "O", "O", "O", "O", "O", "Al", "Al", "Al", "Al", "Al", "Al", "Al", "Al", "O", "O", "O", "O", "O", "O", "O", "O", "Al", "Al", "Al", "Al", "Al", "Al", "Al", "Al", "O", "O", "O", "O", "O", "O", "O", "O", "O", "O", "O", "O", "O", "O", "O", "O", "Al", "Al", "Al", "Al", "Al", "Al", "Al", "Al", "O", "O", "O", "O", "O", "O", "O", "O", "Al", "Al", "Al", "Al", "Al", "Al", "Al", "Al", "O", "O", "O", "O", "O", "O", "O", "O", "O", "O", "O", "O", "O", "O", "O", "O", "Al", "Al", "Al", "Al", "Al", "Al", "Al", "Al", "O", "O", "O", "O", "O", "O", "O", "O", "Al", "Al", "Al", "Al", "Al", "Al", "Al", "Al", "O", "O", "O", "O", "O", "O", "O", "O", "Rh", "Rh", "Rh", "Rh", "Rh", "Rh", "Rh", "Rh", "Rh", "Rh", "Rh", "Rh", "Rh", "Rh", "Rh", "Rh", "Rh", "Rh", "Rh", "Rh", "Rh", "Rh", "Rh", "Rh", "Rh", "Rh", "Rh", "Rh", "Rh", "Rh", "Rh", "Rh", "Rh", "Rh", "Rh", "Rh", "Rh", "Rh", "Rh", "Rh", "Rh", "Rh", "Rh", "Rh", "Rh", "Rh", "Rh", "Rh", "Rh", "Rh", "Rh", "Rh", "Rh", "Rh", "Rh", "Rh", "Rh", "Rh", "Rh", "Rh"], "positions_angstrom": [[1.61, 4.013, 5.5], [1.61, 9.134, 5.5], [6.362, 4.013, 5.5], [6.362, 9.134, 5.5], [0.765, 1.453, 5.5], [0.765, 6.573, 5.5], [5.517, 1.453, 5.5], [5.517, 6.573, 5.5], [2.241, 0.559, 5.905], [2.241, 5.68, 5.905], [6.993, 0.559, 5.905], [6.993, 5.68, 5.905], [0.134, 3.12, 5.905], [0.134, 8.24, 5.905], [4.886, 3.12, 5.905], [4.886, 8.24, 5.905], [3.822, 4.595, 6.42], [3.822, 9.716, 6.42], [8.574, 4.595, 6.42], [8.574, 9.716, 6.42], [3.305, 2.035, 6.42], [3.305, 7.155, 6.42], [8.057, 2.035, 6.42], [8.057, 7.155, 6.42], [2.391, 3.477, 7.186], [2.391, 8.597, 7.186], [7.143, 3.477, 7.186], [7.143, 8.597, 7.186], [9.488, 0.916, 7.186], [9.488, 6.037, 7.186], [4.736, 0.916, 7.186], [4.736, 6.037, 7.186], [1.642, 0.176, 7.635], [1.642, 5.297, 7.635], [6.394, 0.176, 7.635], [6.394, 5.297, 7.635], [0.733, 2.736, 7.635], [0.733, 7.857, 7.635], [5.485, 2.736, 7.635], [5.485, 7.857, 7.635], [4.014, 1.002, 8.912], [4.014, 6.122, 8.912], [8.766, 1.002, 8.912], [8.766, 6.122, 8.912], [3.113, 3.562, 8.912], [3.113, 8.683, 8.912], [7.866, 3.562, 8.912], [7.866, 8.683, 8.912], [0.002, 2.791, 9.304], [0.002, 7.911, 9.304], [4.754, 2.791, 9.304], [4.754, 7.911, 9.304], [2.374, 0.23, 9.304], [2.374, 5.351, 9.304], [7.126, 0.23, 9.304], [7.126, 5.351, 9.304], [1.456, 1.672, 9.998], [1.456, 6.793, 9.998], [6.208, 1.672, 9.998], [6.208, 6.793, 9.998], [0.92, 4.233, 9.998], [0.92, 9.353, 9.998], [5.672, 4.233, 9.998], [5.672, 9.353, 9.998], [0.001, 0.559, 10.697], [-0.002, 5.675, 10.695], [4.752, 0.552, 10.701], [4.755, 5.675, 10.703], [2.38, 3.118, 10.702], [2.377, 8.238, 10.705], [7.125, 3.112, 10.699], [7.122, 8.234, 10.694], [4.022, 2.342, 11.083], [4.021, 7.464, 11.082], [8.776, 2.353, 11.075], [8.769, 7.468, 11.064], [3.11, 4.91, 11.075], [3.107, 10.026, 11.081], [7.857, 4.901, 11.075], [7.859, 10.03, 11.07], [1.669, 3.214, 12.4], [1.66, 8.319, 12.405], [6.414, 3.165, 12.4], [6.398, 8.294, 12.386], [0.727, 0.656, 12.391], [0.714, 5.764, 12.388], [5.467, 0.605, 12.396], [5.463, 5.725, 12.406], [2.364, 5.016, 12.776], [2.365, 10.124, 12.793], [7.109, 4.963, 12.781], [7.114, 10.1, 12.774], [9.53, 2.462, 12.774], [9.509, 7.562, 12.76], [4.771, 2.403, 12.798], [4.754, 7.535, 12.8], [3.835, 3.849, 13.555], [3.817, 8.977, 13.57], [8.571, 3.862, 13.543], [8.573, 8.987, 13.496], [3.314, 1.3, 13.562], [3.302, 6.434, 13.55], [8.068, 1.297, 13.535], [8.037, 6.403, 13.519], [2.377, 2.806, 14.213], [2.327, 7.912, 14.229], [7.122, 2.754, 14.231], [7.113, 7.885, 14.169], [0.001, 0.251, 14.16], [0.004, 5.359, 14.201], [4.789, 0.183, 14.234], [4.782, 5.32, 14.22], [1.62, 4.554, 14.486], [1.562, 9.64, 14.508], [6.328, 4.413, 14.512], [6.397, 9.575, 14.497], [0.789, 1.972, 14.49], [0.699, 7.085, 14.483], [5.563, 1.851, 14.505], [5.552, 7.017, 14.519], [11.315, 5.115, 16.576], [8.748, 4.603, 16.661], [15.726, 3.986, 16.654], [13.173, 3.234, 16.634], [11.959, 7.951, 16.772], [9.436, 7.254, 16.507], [6.843, 6.658, 16.642], [13.786, 5.939, 16.713], [12.57, 10.662, 16.616], [10.094, 9.906, 16.609], [7.493, 9.373, 16.532], [14.427, 8.678, 16.691], [10.616, 2.415, 16.612], [8.099, 12.105, 16.646], [15.059, 11.545, 16.633], [12.764, 4.765, 18.777], [10.236, 4.011, 18.76], [7.704, 3.362, 18.8], [14.678, 2.752, 18.796], [13.418, 7.525, 18.846], [10.879, 6.706, 18.77], [8.318, 6.2, 18.7], [15.308, 5.43, 18.831], [14.047, 10.266, 18.724], [11.521, 9.534, 18.85], [8.94, 8.881, 18.663], [15.95, 8.185, 18.793], [12.133, 12.278, 18.757], [9.616, 11.513, 18.789], [7.061, 10.925, 18.769], [14.271, 4.248, 20.915], [11.736, 3.566, 20.915], [9.202, 2.883, 20.915], [6.667, 2.2, 20.915], [14.904, 6.979, 20.915], [12.37, 6.297, 20.915], [9.835, 5.614, 20.915], [7.301, 4.931, 20.915], [15.538, 9.71, 20.915], [13.003, 9.028, 20.915], [10.469, 8.345, 20.915], [7.934, 7.662, 20.915], [13.637, 11.758, 20.915], [11.102, 11.076, 20.915], [8.568, 10.393, 20.915], [11.314, 5.159, 23.102], [8.779, 4.476, 23.102], [15.749, 3.793, 23.102], [13.215, 3.111, 23.102], [11.947, 7.89, 23.102], [9.413, 7.207, 23.102], [6.878, 6.524, 23.102], [13.848, 5.842, 23.102], [12.581, 10.621, 23.102], [10.046, 9.938, 23.102], [7.512, 9.255, 23.102], [14.482, 8.572, 23.102], [10.68, 2.428, 23.102], [8.146, 11.986, 23.102], [15.115, 11.303, 23.102]]}, "structure_relaxed_by_DFT": {"cell_angstrom": [[9.504, 0.0, 0.0], [0.0, 10.241, 0.0], [0.0, 0.0, 28.602]], "elements": ["O", "O", "O", "O", "O", "O", "O", "O", "Al", "Al", "Al", "Al", "Al", "Al", "Al", "Al", "O", "O", "O", "O", "O", "O", "O", "O", "Al", "Al", "Al", "Al", "Al", "Al", "Al", "Al", "O", "O", "O", "O", "O", "O", "O", "O", "O", "O", "O", "O", "O", "O", "O", "O", "Al", "Al", "Al", "Al", "Al", "Al", "Al", "Al", "O", "O", "O", "O", "O", "O", "O", "O", "Al", "Al", "Al", "Al", "Al", "Al", "Al", "Al", "O", "O", "O", "O", "O", "O", "O", "O", "O", "O", "O", "O", "O", "O", "O", "O", "Al", "Al", "Al", "Al", "Al", "Al", "Al", "Al", "O", "O", "O", "O", "O", "O", "O", "O", "Al", "Al", "Al", "Al", "Al", "Al", "Al", "Al", "O", "O", "O", "O", "O", "O", "O", "O", "Rh", "Rh", "Rh", "Rh", "Rh", "Rh", "Rh", "Rh", "Rh", "Rh", "Rh", "Rh", "Rh", "Rh", "Rh", "Rh", "Rh", "Rh", "Rh", "Rh", "Rh", "Rh", "Rh", "Rh", "Rh", "Rh", "Rh", "Rh", "Rh", "Rh", "Rh", "Rh", "Rh", "Rh", "Rh", "Rh", "Rh", "Rh", "Rh", "Rh", "Rh", "Rh", "Rh", "Rh", "Rh", "Rh", "Rh", "Rh", "Rh", "Rh", "Rh", "Rh", "Rh", "Rh", "Rh", "Rh", "Rh", "Rh", "Rh", "Rh"], "positions_angstrom": [[1.61, 4.013, 5.5], [1.61, 9.134, 5.5], [6.362, 4.013, 5.5], [6.362, 9.134, 5.5], [0.765, 1.453, 5.5], [0.765, 6.573, 5.5], [5.517, 1.453, 5.5], [5.517, 6.573, 5.5], [2.241, 0.559, 5.905], [2.241, 5.68, 5.905], [6.993, 0.559, 5.905], [6.993, 5.68, 5.905], [0.134, 3.12, 5.905], [0.134, 8.24, 5.905], [4.886, 3.12, 5.905], [4.886, 8.24, 5.905], [3.822, 4.595, 6.42], [3.822, 9.716, 6.42], [8.574, 4.595, 6.42], [8.574, 9.716, 6.42], [3.305, 2.035, 6.42], [3.305, 7.155, 6.42], [8.057, 2.035, 6.42], [8.057, 7.155, 6.42], [2.391, 3.477, 7.186], [2.391, 8.597, 7.186], [7.143, 3.477, 7.186], [7.143, 8.597, 7.186], [9.488, 0.916, 7.186], [9.488, 6.037, 7.186], [4.736, 0.916, 7.186], [4.736, 6.037, 7.186], [1.642, 0.176, 7.635], [1.642, 5.297, 7.635], [6.394, 0.176, 7.635], [6.394, 5.297, 7.635], [0.733, 2.736, 7.635], [0.733, 7.857, 7.635], [5.485, 2.736, 7.635], [5.485, 7.857, 7.635], [4.014, 1.002, 8.912], [4.014, 6.122, 8.912], [8.766, 1.002, 8.912], [8.766, 6.122, 8.912], [3.113, 3.562, 8.912], [3.113, 8.683, 8.912], [7.866, 3.562, 8.912], [7.866, 8.683, 8.912], [0.002, 2.791, 9.304], [0.002, 7.911, 9.304], [4.754, 2.791, 9.304], [4.754, 7.911, 9.304], [2.374, 0.23, 9.304], [2.374, 5.351, 9.304], [7.126, 0.23, 9.304], [7.126, 5.351, 9.304], [1.456, 1.672, 9.998], [1.456, 6.793, 9.998], [6.208, 1.672, 9.998], [6.208, 6.793, 9.998], [0.92, 4.233, 9.998], [0.92, 9.353, 9.998], [5.672, 4.233, 9.998], [5.672, 9.353, 9.998], [0.002, 0.559, 10.686], [-0.004, 5.674, 10.685], [4.752, 0.551, 10.691], [4.756, 5.674, 10.693], [2.38, 3.117, 10.69], [2.376, 8.237, 10.696], [7.126, 3.111, 10.689], [7.122, 8.234, 10.685], [4.021, 2.34, 11.074], [4.019, 7.465, 11.072], [8.774, 2.351, 11.065], [8.766, 7.469, 11.055], [3.114, 4.91, 11.066], [3.11, 10.026, 11.073], [7.857, 4.9, 11.066], [7.861, 10.029, 11.061], [1.666, 3.214, 12.38], [1.659, 8.324, 12.396], [6.409, 3.163, 12.385], [6.393, 8.297, 12.378], [0.731, 0.652, 12.376], [0.716, 5.768, 12.37], [5.473, 0.6, 12.387], [5.468, 5.732, 12.396], [2.363, 5.021, 12.756], [2.37, 10.121, 12.776], [7.113, 4.96, 12.768], [7.125, 10.1, 12.757], [9.528, 2.465, 12.756], [9.51, 7.556, 12.743], [4.767, 2.403, 12.779], [4.748, 7.534, 12.78], [3.836, 3.849, 13.527], [3.822, 8.979, 13.541], [8.57, 3.867, 13.512], [8.576, 8.989, 13.469], [3.313, 1.301, 13.533], [3.308, 6.439, 13.518], [8.07, 1.299, 13.504], [8.033, 6.405, 13.49], [2.373, 2.817, 14.17], [2.323, 7.91, 14.203], [7.122, 2.75, 14.196], [7.115, 7.883, 14.128], [0.011, 0.253, 14.116], [0.004, 5.36, 14.177], [4.796, 0.182, 14.188], [4.778, 5.323, 14.187], [1.622, 4.567, 14.453], [1.571, 9.652, 14.508], [6.324, 4.418, 14.489], [6.412, 9.577, 14.5], [0.79, 1.981, 14.465], [0.695, 7.092, 14.462], [5.562, 1.852, 14.488], [5.555, 7.026, 14.526], [11.31, 5.098, 16.531], [8.743, 4.606, 16.631], [15.727, 3.995, 16.585], [13.172, 3.222, 16.612], [11.954, 7.974, 16.725], [9.442, 7.254, 16.488], [6.841, 6.653, 16.584], [13.773, 5.941, 16.654], [12.57, 10.646, 16.57], [10.074, 9.947, 16.569], [7.455, 9.408, 16.5], [14.426, 8.653, 16.61], [10.608, 2.429, 16.551], [8.088, 12.161, 16.613], [15.056, 11.563, 16.57], [12.77, 4.776, 18.731], [10.238, 4.033, 18.714], [7.705, 3.375, 18.752], [14.686, 2.74, 18.739], [13.416, 7.52, 18.79], [10.872, 6.736, 18.721], [8.318, 6.183, 18.67], [15.306, 5.444, 18.768], [14.045, 10.231, 18.683], [11.512, 9.545, 18.794], [8.953, 8.864, 18.632], [15.953, 8.18, 18.734], [12.133, 12.281, 18.704], [9.614, 11.515, 18.727], [7.06, 10.921, 18.712], [14.272, 4.244, 20.842], [11.737, 3.562, 20.842], [9.203, 2.879, 20.842], [6.668, 2.196, 20.842], [14.905, 6.975, 20.842], [12.371, 6.293, 20.842], [9.836, 5.61, 20.842], [7.302, 4.927, 20.842], [15.539, 9.706, 20.842], [13.004, 9.024, 20.842], [10.47, 8.341, 20.842], [7.935, 7.658, 20.842], [13.638, 11.754, 20.842], [11.103, 11.072, 20.842], [8.569, 10.389, 20.842], [11.315, 5.155, 23.029], [8.78, 4.472, 23.029], [15.75, 3.789, 23.029], [13.216, 3.107, 23.029], [11.948, 7.886, 23.029], [9.414, 7.203, 23.029], [6.879, 6.52, 23.029], [13.849, 5.838, 23.029], [12.582, 10.617, 23.029], [10.047, 9.934, 23.029], [7.513, 9.251, 23.029], [14.483, 8.568, 23.029], [10.681, 2.424, 23.029], [8.146, 11.982, 23.029], [15.116, 11.299, 23.029]]}, "run_times": ["search of a film's placings with PET-MAD (180 atoms): 127 s on 16 vCPUs (AMD EPYC).", "r²SCAN+rVV10 relaxation of a slab, 5 runs (60 to 180 atoms): 41 to 689 s each on 16 vCPUs (AMD EPYC, Intel Xeon).", "r²SCAN+rVV10 levels of a slab (180 atoms): 448 s on 16 vCPUs (Intel Xeon)."]}